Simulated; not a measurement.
{"formula": "FeP2O7", "space_group": "P2_1", "property": "altermagnetism and spin splitting", "method": {"name": "r²SCAN+U (U = 2.5 eV on Fe)", "program": "dft", "known_error": "Its classing of a given order agreed with a second analysis for all 137 antiferromagnets in our tests, and r²SCAN overstated the largest splitting by 40% in the one metal that we set against photoemission (Yang et al., arXiv:2405.12575)."}, "notes": ["These values belong to the calculated collinear order, which may well not be the real one, and another order would have others.", "The remaining notes are on the crystal's structure and ground state.", "In our tests on oxides, the gap in r²SCAN with a U missed measured ones by 0.5 eV on average, and was about as often too wide as too narrow.", "r²SCAN+U can choose the wrong magnetic order, or give one to a crystal that really has none."], "values": {"is_altermagnet": true, "largest_spin_moment_within_a_sphere_μB": 4.05, "wave_type": "d", "mean_splitting_in_the_top_1_eV_of_filled_states_eV": 0.026, "mean_splitting_in_the_bottom_1_eV_of_empty_states_eV": 0.026, "largest_splitting_in_those_filled_states_eV": 0.156, "is_clearly_below_other_sorts_of_order": false, "best_other_order_less_best_altermagnet_meV_per_magnetic_atom": null}, "structure": {"cell": {"a": 4.979, "b": 8.231, "c": 6.852, "beta": 104.73}, "sites": [["Fe", "2a", 0.2161, 0, 0.2325], ["P", "2a", 0.2598, 0.7398, 0.6143], ["P", "2a", 0.3719, 0.3139, -0.0002], ["O", "2a", 0.0234, 0.6719, 0.6931], ["O", "2a", 0.1321, 0.4335, 0.966], ["O", "2a", 0.1464, 0.8441, 0.4321], ["O", "2a", 0.2809, 0.14, 0.0094], ["O", "2a", 0.4346, 0.8601, 0.7828], ["O", "2a", 0.4506, 0.6033, 0.583], ["O", "2a", 0.464, 0.8362, 0.1566]], "relaxed_in": "r²SCAN+U (U = 2.5 eV on Fe)", "starting_structure": "a calculated one from the Alexandria database"}, "ground_state": {"method": "r²SCAN+U", "program": "dft", "energy_above_hull_meV_per_atom": 96, "magnetic_order": "antiferromagnetic"}, "notes_on_the_results": {"notes": ["In the calculated order, spins are parallel out to 4.98 Å, and opposed in all of the Fe–Fe pairs at 5.31 Å and in all at 5.75 Å. The real crystal's pattern can be another.", "It is an altermagnet, of d-wave type. No translation or inversion takes one spin's atoms to the other's, but a twofold screw rotation does. So the two spins' bands are split, with a sign that changes across two surfaces through Γ. Of the orders that were searched, the best that isn't an altermagnet came out no higher than it. That compares the best order of each sort on the structure and k-points of the search's rougher runs, and so leaves out what each gains by relaxing. An order that alternates from cell to cell is no altermagnet. For each of the 7 distinct ways to double the cell, the one that is most like this order was also run, with no atom moved from this order's own relaxed structure. The lowest of those, which alternates across the (011) planes, lies 18 meV per Fe higher.", "The splittings leave out spin–orbit coupling, and are between each band and the same band of the other spin at its k-point. A mean splitting is over a mesh of 251 k-points that is skewed to keep off the planes where symmetry allows no splitting. The largest splitting found in the top 1 eV of the filled states is 0.16 eV, between −0.25 and −0.10 eV from the valence top, at a point near k = (0.31, 0.26, −0.17). Bands are paired in order of energy, which understates a splitting where they cross. Here k is in the reciprocal axes of the conventional cell."]}, "run_times": {"this_property": ["r²SCAN+U single point with band energies (20 atoms, 144 k-points, bands at 125 k-points, spin-polarised): 53 s on 16 vCPUs (AMD EPYC).", "r²SCAN+U single point, 8 runs (spin-polarised): from 21 s to 46 s (both of those: 40 atoms, 48 k-points) on 16 vCPUs (AMD EPYC), summing to 4.3 min.", "Together these used 84 vCPU-minutes."]}}